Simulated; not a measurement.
{"formula": "InCrTe3", "space_group": "P2_1/m", "property": "one free layer's structure and bands, and the energy to peel it off the crystal", "method": {"name": "r²SCAN+rVV10, with HSE06 for the gap that is marked so", "program": "dft", "known_error": "Layers with moments or a Hubbard U are all but untested against measurement, and in our tests of r²SCAN+rVV10 on others its exfoliation energies lay within the wide scatter of measurements for three crystals and 35% under the one measurement for a fourth, the gaps of 11 monolayers were on average a fifth narrower than tunnelling spectra give on a substrate (which itself narrows them), and the ionisation energies of three dichalcogenides were within 0.15 eV of the usual values on a substrate, so that with the narrow gaps their affinities came out 0.4 to 0.6 eV too large, while wide-gap BN's ionisation energy was 1.5 eV too small. Those tests were all without HSE06."}, "notes": ["The gap is called direct or indirect in the zone of the layer's magnetic cell.", "X lies along the layer's a, and Y along its b.", "The layer's other figures leave out spin–orbit coupling.", "The free layer keeps the order of spins that it has within the crystal, and no other was tried.", "The shortest contact between the crystal's layers is Te–Te.", "The layer was relaxed with about 14 Å of vacuum between its images, keeping its symmetry, and wasn't tested for distortions or unstable vibrations. Its cell is converged to about 0.3% by its stress, with any steps made between relaxations in fixed cells.", "The space group and the ground state are the bulk crystal's, as are the sizes of the errors in the later notes, though their warnings about the method hold for the layer too.", "The remaining notes are on the crystal's structure and ground state.", "r²SCAN+rVV10 can give a metal moments that are too large, or that the real one lacks, and can choose the wrong order."], "caution": "Some of these results are doubtful; see the notes after them.", "values": {"exfoliation_energy_meV_per_Å2": 19.1, "exfoliation_energy_meV_per_atom": 57, "layer_band_gap_eV": 0.09, "layer_gap_is_direct": false, "layer_least_direct_gap_eV": 0.76, "layer_valence_top_at": "Y", "layer_conduction_bottom_at": "X", "layer_band_gap_hse06_eV": 0.29, "layer_band_gap_with_spin_orbit_eV": 0.0, "layer_ionisation_energy_eV": 5.3, "layer_electron_affinity_eV": 5.21, "layer_magnetic_order": "antiferromagnetic", "layer_thickness_between_outermost_nuclei_Å": 6.59, "layer_strain_when_freed_percent": {"least": -0.5, "greatest": -0.3}, "layer_spacing_in_the_crystal_Å": 9.75, "shortest_contact_between_layers_Å": 4.03}, "structure": {"free_layer": {"layer_group_in_its_standard_setting": "p2_1/m11", "cell": {"a": 4.086, "b": 14.532, "gamma": 90.0}, "columns": ["element", "x", "y", "height_Å", "moment_within_its_sphere_μB"], "atoms": [["In", 0.25, 0.0521, -2.205, 0.01], ["In", 0.25, 0.5521, -2.205, -0.01], ["In", 0.75, 0.4479, 2.205, 0.01], ["In", 0.75, 0.9479, 2.205, -0.01], ["Cr", 0.75, 0.2932, -1.632, 3.2], ["Cr", 0.75, 0.7932, -1.632, -3.2], ["Cr", 0.25, 0.2069, 1.632, 3.2], ["Cr", 0.25, 0.7068, 1.632, -3.2], ["Te", 0.75, 0.444, -3.296, -0.06], ["Te", 0.75, 0.944, -3.296, 0.06], ["Te", 0.25, 0.2299, -3.23, -0.15], ["Te", 0.25, 0.7299, -3.23, 0.15], ["Te", 0.75, 0.1379, -0.025, -0.12], ["Te", 0.75, 0.6379, -0.025, 0.12], ["Te", 0.25, 0.3621, 0.025, -0.12], ["Te", 0.25, 0.8621, 0.025, 0.12], ["Te", 0.75, 0.2701, 3.23, -0.15], ["Te", 0.75, 0.7701, 3.23, 0.15], ["Te", 0.25, 0.056, 3.296, -0.06], ["Te", 0.25, 0.556, 3.296, 0.06]], "relaxed_in": "r²SCAN+rVV10"}, "bulk_crystal": {"cell": {"a": 7.299, "b": 4.098, "c": 9.754, "beta": 90.71}, "sites": [["In", "2e", 0.0962, 0.25, 0.2737], ["Cr", "2e", 0.4176, 0.25, 0.6647], ["Te", "2e", 0.1222, 0.25, 0.8379], ["Te", "2e", 0.4525, 0.25, 0.1736], ["Te", "2e", 0.7254, 0.25, 0.502]], "relaxed_in": "r²SCAN+rVV10", "starting_structure": "a calculated one from the Alexandria database"}}, "ground_state": {"method": "r²SCAN+rVV10", "program": "dft", "energy_above_hull_meV_per_atom": 66, "magnetic_order": "antiferromagnetic"}, "notes_on_the_results": {"notes": ["Where the edges lie is less sure than the gap, since other valleys may come close.", "In HSE06, by the DFT code, at the same positions and without spin–orbit coupling, the layer's gap is 0.29 eV. The crystal's gap in HSE06 is zero.", "In the DFT code's r²SCAN+rVV10, the layer's gap is none, or under 0.05 eV, with spin–orbit coupling and 0.09 eV without. The run with the coupling was started with the spins along the layer's normal. The coupling may have inverted the bands, which wasn't tested.", "The cell given is the layer's magnetic one, with 2 times the area of its chemical cell.", "r²SCAN can give a metal moments that the real one lacks, so the layer's may be false, and so may the gap that it has with them.", "The remaining notes are on the crystal's structure and ground state.", "Spin–orbit coupling takes the ground state's density of states at the Fermi level from 0.16 to 0.23 per eV per atom."]}, "run_times": {"this_property": ["r²SCAN+rVV10 single point, 10 runs (20 atoms, spin-polarised): from 27 s (56 k-points, cell with vacuum) to 2.6 min (392 k-points) on 16 vCPUs (AMD EPYC), summing to 13 min.", "r²SCAN+rVV10 relaxation in a fixed cell, 4 runs (20 atoms, 56 k-points, spin-polarised, cell with vacuum): from 43 s (6 steps) to 78 s (5 steps) on 16 vCPUs (AMD EPYC), summing to 3.8 min.", "r²SCAN+rVV10 single point with band energies, 7 runs (20 atoms, spin-polarised, cell with vacuum): from 29 s (24 k-points, bands at 15 k-points) to 3.0 min (56 k-points, bands at 60 k-points) on 16 vCPUs (AMD EPYC), summing to 11 min.", "HSE06 single point with band energies, 4 runs (20 atoms, spin-polarised): from 1.9 min (30 k-points, bands at 3 k-points) to 2.5 min (4 k-points, bands at 5 k-points, cell with vacuum) on 32 vCPUs (Intel Xeon), summing to 9.2 min.", "PBEsol+U single point, 12 runs (20 atoms, spin-polarised): from 12 s to 41 s (both of those: 6 k-points) on 4 vCPUs, summing to 5.2 min.", "PBEsol+U search for the lowest filling of the orbitals, 2 runs (20 atoms, spin-polarised, light settings): 68 s (6 k-points) and 70 s (4 k-points, cell with vacuum) on 4 vCPUs (Intel Xeon).", "r²SCAN+rVV10+SOC single point with band energies (20 atoms, 24 k-points, bands at 15 k-points, cell with vacuum): 1.8 min on 16 vCPUs (AMD EPYC).", "Together these used 13 vCPU-hours."]}}